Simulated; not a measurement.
{"formula": "Ti4Pd5Zn", "space_group": "P4/mmm", "property": "orbital make-up of the electronic states", "method": {"name": "r²SCAN, with Löwdin's projections of the states", "program": "our DFT code", "known_error": "In our tests on 61 crystals, our DFT code and VASP agreed within 0.05 eV on a centre and 1 point on a share nine times in ten, but another choice of orbitals often changes a share by 10 to 60% of itself, and typically moves a centre by 0.1 eV, or by 0.3 for an early metal's d and 0.7 for a metal's p."}, "notes": ["Our DFT code projects the states on free atoms' orbitals, made orthogonal by Löwdin's method, and our own script averages over energy, so counts and shares are approximate.", "A shell's centre is the mean energy of the middle 80% of its filled states, over all its element's atoms, and its marks are the means around their 10% and 90% points. Its count includes its share of the bonds, so a formally empty shell has one too.", "In our tests against measurement (in arXiv:1505.05245 and arXiv:2007.11150), r²SCAN put the d states of Zn and Cd 1.6 to 3.2 eV too high.", "Energies are from the Fermi level, and states are counted down to −12 eV, or −17 for Ti 3d and Zn 3d. A shell may have gaps between its marks, so its centre is a mean and needn't be a level. Weight in a distant band can pull a mark far out, and the centre too.", "Densities of states are of both spins, and are converged to about 5%, except beside narrow peaks and in dips. Those at the Fermi level are averaged over about 0.1 eV, so beside a steep edge they take in its tail.", "The rest of the states lies in shells that aren't named, such as most elements' outer s, or in no orbital, as between the atoms. Most metals' empty p shells aren't projected on, so their neighbours' counts and shares take in part of that weight.", "The remaining notes are on the crystal's structure and ground state.", "r²SCAN can give a metal moments that are too large, or that the real one lacks, and can choose the wrong order."], "caution": "The crystal's structure or ground state is in some doubt; see the notes after the results.", "values": {"filled_shells": {"Ti 3d": {"electrons_per_atom": 2.8, "centre_eV": -1.79, "lower_mark_eV": -4.6, "upper_mark_eV": -0.2}, "Pd 4d": {"electrons_per_atom": 9.3, "centre_eV": -3.72, "lower_mark_eV": -5.0, "upper_mark_eV": -2.2}, "Zn 3d": {"electrons_per_atom": 10.0, "centre_eV": -7.44, "lower_mark_eV": -7.8, "upper_mark_eV": -6.6}}, "states_at_the_fermi_level_per_eV_per_atom": 0.7, "mean_states_per_eV_per_atom_in_ranges_from_the_fermi_level": {"−1.5 to 0 eV": 0.71, "−0.3 to 0 eV": 0.78, "0 to 0.3 eV": 0.61, "0 to 1.5 eV": 0.9}, "shares_at_the_fermi_level_percent": {"Ti 3d": 69, "Pd 4d": 18, "the rest": 13}, "states_at_the_fermi_level_per_eV_per_atom_of_its_element": {"Ti 3d": 1.21, "Pd 4d": 0.25, "Zn 3d": 0.006}}, "structure": {"cell": {"a": 2.838, "c": 18.8}, "sites": [["Ti", "2g", 0, 0, 0.1023], ["Ti", "2g", 0, 0, 0.3071], ["Pd", "1c", 0.5, 0.5, 0], ["Pd", "2h", 0.5, 0.5, 0.2045], ["Pd", "2h", 0.5, 0.5, 0.4076], ["Zn", "1b", 0, 0, 0.5]], "relaxed_in": "r²SCAN", "starting_structure": "a calculated one from the Alexandria database"}, "ground_state": {"method": "r²SCAN", "program": "our DFT code", "energy_above_hull_meV_per_atom": 27, "magnetic_order": "antiferromagnetic", "kind_of_order_is_decided_in_this_method": false}, "notes_on_the_results": {"notes": ["Within 1.5 eV of the Fermi level the density of states, per eV and atom and averaged over about 0.1 eV, is highest (1.19) at +0.90 eV. Within 1.5 eV of the Fermi level it is lowest (0.46) at the lower end of that range.", "The remaining notes are on the crystal's structure and ground state.", "The magnetic order is undecided, since the lowest states are too close to rank with confidence."]}, "run_times": {"this_property": ["Our DFT code, r²SCAN single point with density of states (10 atoms, 432 k-points, 2,116-point k-mesh for the density of states, spin-polarised): 87 s on 16 vCPUs (AMD EPYC)."]}}